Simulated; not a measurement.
{"formula": "In4SnBi", "space_group": "Pmmn", "property": "electric field gradients and quadrupole couplings", "method": {"name": "r²SCAN", "program": "dft", "known_error": "In our tests on 74 crystals, 83 quadrupole couplings of various elements lay typically 10% from the measured ones, and within 25% four times in five, though small ones can be far off."}, "notes": ["The gradients are for atoms at rest. Vzz is the tensor's principal value of largest size. A coupling is the size of eQVzz/h, for the isotope's tabulated quadrupole moment Q (Stone, IAEA, INDC(NDS)-0833, 2021, and for Bi arXiv:2503.19488). A site's number counts its element's sites in the structure's order. The gradients are calculated with harder PAW data than usual, which can change the gradients at elements other than Bi by about a tenth.", "Spin–orbit coupling is left out, which can move the gradients at and beside In, Sn and Bi. In our tests it moved some heavy elements' by next to nothing, and Bi's in Bi₂Se₃ by over half.", "The remaining notes are on the crystal's structure and ground state.", "r²SCAN puts grey tin, the reference for Sn, about 0.1 eV per atom too far below white tin, the metal (against the real difference in Mehl et al., arXiv:2010.07168). So a metal's formation energy can be about 0.1 eV too high for each Sn atom, as our fit to measured intermetallics also finds, with a wide scatter. That changes its energy above the hull only where elemental Sn is a competing phase."], "caution": "Some of these results are doubtful; see the notes after them.", "structure": {"origin_choice": 2, "cell": {"a": 5.488, "b": 6.502, "c": 9.376}, "sites": [["In", "2a", 0.25, 0.25, 0.0766], ["In", "2a", 0.25, 0.25, 0.4101], ["In", "4e", 0.25, 0.5004, 0.758], ["Sn", "2b", 0.25, 0.75, 0.0827], ["Bi", "2b", 0.25, 0.75, 0.416]], "relaxed_in": "r²SCAN", "starting_structure": "a calculated one from the Alexandria database"}, "values": {"sites": {"In1": {"Vzz_1e21_V_per_m2": null}, "In2": {"Vzz_1e21_V_per_m2": null}, "In3": {"Vzz_1e21_V_per_m2": -3.76, "asymmetry": 0.41, "isotope": "115In", "quadrupole_coupling_size_MHz": 70.1, "highest_NQR_line_MHz": 11.5}, "Sn": {"Vzz_1e21_V_per_m2": 3.51, "asymmetry": 0.52}, "Bi": {"Vzz_1e21_V_per_m2": -17.4, "asymmetry": 0.62, "Vzz_axis": "along b (towards a neighbouring In)", "isotope": "209Bi", "quadrupole_coupling_size_MHz": 178, "highest_NQR_line_MHz": 28.7}}}, "ground_state": {"method": "r²SCAN", "program": "dft", "energy_above_hull_meV_per_atom": 88, "magnetic_order": "none"}, "notes_on_the_results": {"notes": ["In 10²¹ V/m², Vzz comes out as −0.48 (asymmetry 0.39) at In1 and −0.52 (asymmetry 0.35) at In2. That isn't given as a value, since it changes much with the k-points.", "At Bi, a coarser mesh of k-points changes the gradient by 9%.", "By Löwdin's projections, Bi's p orbital along the axis of Vzz holds 1.09 electrons, and the two across it 1.00 each on average. These counts move charge from anions to cations, so they compare only between sites with like neighbours, and to about 0.03 electron. In our tests an imbalance of under 0.2 electron followed the gradient poorly.", "At In3 and Sn, a coarser mesh of k-points may change the gradient by up to a quarter, or by 0.04 × 10²¹ V/m² where it is small."]}, "run_times": {"this_property": ["r²SCAN single point with electric field gradients, 2 runs (12 atoms, 800 eV cutoff): 43 s (280 k-points) and 64 s (560 k-points) on 16 vCPUs (AMD EPYC).", "r²SCAN single point (12 atoms, 280 k-points): 15 s on 16 vCPUs (AMD EPYC).", "Together these used 33 vCPU-minutes."]}}